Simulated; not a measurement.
{"material": "amorphous Ga₀.₉La₀.₁O₁.₅ on 4H-SiC", "family": "amorphous insulators on GaN and silicon carbide", "design": {"channel": "4H-SiC", "host": "Ga", "guest": "La", "share": 0.1, "nitrogen": 0}, "what": "one periodic stack of amorphous Ga₀.₉La₀.₁O₁.₅ and 4H-SiC(0001), with two interfaces", "formula": "Ga40La4C120H24O78Si120", "method": "Quenched from the melt with the learned potential PET-MAD, and partly relaxed in r²SCAN with the channel's inner planes held. The barriers use this stack's line-up, HSE06 edges for the channel, and dielectric-dependent PBE0 edges for the vibrating glass. The channel is two mirrored halves, whose backs are capped with hydrogen and face each other across a gap.", "check_against_measurements": {"summary": "Barriers for holes were compared with 18 photoemission values from three groups, mostly of simple oxides on GaN. A change of insulator within one group's values was 0.63 eV off, against 1.03 eV for predicting no change, but among the metal oxides alone it was hardly better than predicting no change. Barriers for electrons failed the same check (1.6 eV off, no better than no change), and oxynitrides, the interface's own dipole and the other properties are unchecked.", "properties": {"barrier for holes": {"bar": "missed, with an error in a change of 0.63 eV, where 0.5 was allowed and predicting no change gives 1.03", "least_change_taken_as_resolved": "0.65 eV"}}, "failed": {"barrier for electrons": "an error in a change of 1.63 eV, against a bar of 0.50 and 1.60 for predicting no change"}}, "known_limit": "Against 12 measured cases on GaN and SiC, ten of this method's conduction edges were within about 0.8 eV, as often high as low. MgO's was about 3 eV too low, and that of an oxide of Al and Ti 1.5 eV too high. So a change in the barrier for electrons between insulators was no better than predicting none.", "caveats": ["By our own rule, a cell is partly crystallised if its cations' strongest Bragg peak is over half a perfect crystal's. Glassy ones have 0.15 to 0.4 of it, and some lie between.", "The hybrid's gaps of these glasses can miss those of real films by about 2 eV either way. Silica's is 9.9 eV against a measured 8.9 (Afanas'ev and Stesmans, 2000), and MgO's barriers on GaN are 2.3 eV for holes and 0.1 for electrons, against a measured 1.2 and 2.8 (Supardan and colleagues, 2019)."], "quench_ps": 13.8, "partly_crystallised": false, "strongest_bragg_peak_of_the_cations": 0.251, "barriers_ev": {"electrons": -0.515, "holes": 2.3}, "r2scan_gap_at_one_k_point_ev": 1.56, "largest_force_left_ev_angstrom": 0.04, "structure_from_learned_potential": {"lattice_angstrom": [[9.228, 5.328, 0.0], [-9.228, 5.328, 0.0], [0.0, 0.0, 45.712]], "sites_fractional": [["Si", 0.9992, 0.5025, 0.5972], ["Si", 0.1665, 0.8334, 0.5984], ["Si", 0.9965, 0.0047, 0.5999], ["Si", 0.1644, 0.3383, 0.6001], ["Si", 0.3343, 0.672, 0.6001], ["Si", 0.3348, 0.171, 0.601], ["Si", 0.5013, 0.5072, 0.5998], ["Si", 0.6672, 0.8376, 0.5997], ["Si", 0.5001, 0.0019, 0.5997], ["Si", 0.6635, 0.3364, 0.5985], ["Si", 0.8339, 0.6718, 0.5979], ["Si", 0.8332, 0.1709, 0.599], ["C", 0.1674, 0.6681, 0.585], ["C", 0.3328, 0.0025, 0.5862], ["C", 0.1659, 0.1696, 0.587], ["C", 0.3335, 0.5043, 0.5865], ["C", 0.5009, 0.8353, 0.5858], ["C", 0.4983, 0.3379, 0.5858], ["C", 0.6677, 0.6721, 0.5855], ["C", 0.8314, 0.0032, 0.5856], ["C", 0.666, 0.1701, 0.5859], ["C", 0.8323, 0.5036, 0.5851], ["C", 0.0008, 0.8386, 0.5858], ["C", 0.9982, 0.3356, 0.5848], ["Si", 0.1673, 0.6669, 0.544], ["Si", 0.3333, 0.0007, 0.5448], ["Si", 0.1667, 0.1671, 0.5452], ["Si", 0.3333, 0.5007, 0.5449], ["Si", 0.5001, 0.8334, 0.5446], ["Si", 0.4992, 0.3339, 0.5446], ["Si", 0.6665, 0.6676, 0.5443], ["Si", 0.8328, 0.0004, 0.5444], ["Si", 0.6665, 0.1671, 0.5445], ["Si", 0.8329, 0.5004, 0.544], ["Si", 0.0003, 0.8347, 0.5444], ["Si", 0.9997, 0.3334, 0.5441], ["C", 0.1667, 0.5, 0.5308], ["C", 0.3333, 0.8333, 0.5308], ["C", 0.1667, 1.0, 0.5308], ["C", 0.3333, 0.3333, 0.5308], ["C", 0.5, 0.6667, 0.5308], ["C", 0.5, 0.1667, 0.5308], ["C", 0.6667, 0.5, 0.5308], ["C", 0.8333, 0.8333, 0.5308], ["C", 0.6667, 1.0, 0.5308], ["C", 0.8333, 0.3333, 0.5308], ["C", 0.0, 0.6667, 0.5308], ["C", 0.0, 0.1667, 0.5308], ["Si", 0.1667, 0.5, 0.4893], ["Si", 0.3333, 0.8333, 0.4893], ["Si", 0.1667, 1.0, 0.4893], ["Si", 0.3333, 0.3333, 0.4893], ["Si", 0.5, 0.6667, 0.4893], ["Si", 0.5, 0.1667, 0.4893], ["Si", 0.6667, 0.5, 0.4893], ["Si", 0.8333, 0.8333, 0.4893], ["Si", 0.6667, 1.0, 0.4893], ["Si", 0.8333, 0.3333, 0.4893], ["Si", 0.0, 0.6667, 0.4893], ["Si", 0.0, 0.1667, 0.4893], ["C", 0.1667, 0.6667, 0.4755], ["C", 0.3333, 0.0, 0.4755], ["C", 0.1667, 0.1667, 0.4755], ["C", 0.3333, 0.5, 0.4755], ["C", 0.5, 0.8333, 0.4755], ["C", 0.5, 0.3333, 0.4755], ["C", 0.6667, 0.6667, 0.4755], ["C", 0.8333, 0.0, 0.4755], ["C", 0.6667, 0.1667, 0.4755], ["C", 0.8333, 0.5, 0.4755], ["C", 0.0, 0.8333, 0.4755], ["C", 0.0, 0.3333, 0.4755], ["Si", 0.1667, 0.6667, 0.4342], ["Si", 0.3333, 0.0, 0.4342], ["Si", 0.1667, 0.1667, 0.4342], ["Si", 0.3333, 0.5, 0.4342], ["Si", 0.5, 0.8333, 0.4342], ["Si", 0.5, 0.3333, 0.4342], ["Si", 0.6667, 0.6667, 0.4342], ["Si", 0.8333, 0.0, 0.4342], ["Si", 0.6667, 0.1667, 0.4342], ["Si", 0.8333, 0.5, 0.4342], ["Si", 0.0, 0.8333, 0.4342], ["Si", 0.0, 0.3333, 0.4342], ["C", 1.0, 0.5, 0.4206], ["C", 0.1667, 0.8333, 0.4206], ["C", 0.0, 0.0, 0.4206], ["C", 0.1667, 0.3333, 0.4206], ["C", 0.3333, 0.6667, 0.4206], ["C", 0.3333, 0.1667, 0.4206], ["C", 0.5, 0.5, 0.4206], ["C", 0.6667, 0.8333, 0.4206], ["C", 0.5, 1.0, 0.4206], ["C", 0.6667, 0.3333, 0.4206], ["C", 0.8333, 0.6667, 0.4206], ["C", 0.8333, 0.1667, 0.4206], ["Si", 1.0, 0.5, 0.3792], ["Si", 0.1667, 0.8333, 0.3792], ["Si", 0.0, 0.0, 0.3792], ["Si", 0.1667, 0.3333, 0.3792], ["Si", 0.3333, 0.6667, 0.3792], ["Si", 0.3333, 0.1667, 0.3792], ["Si", 0.5, 0.5, 0.3792], ["Si", 0.6667, 0.8333, 0.3792], ["Si", 0.5, 1.0, 0.3792], ["Si", 0.6667, 0.3333, 0.3792], ["Si", 0.8333, 0.6667, 0.3792], ["Si", 0.8333, 0.1667, 0.3792], ["C", 0.1667, 0.6667, 0.3654], ["C", 0.3333, 0.0, 0.3654], ["C", 0.1667, 0.1667, 0.3654], ["C", 0.3333, 0.5, 0.3654], ["C", 0.5, 0.8333, 0.3654], ["C", 0.5, 0.3333, 0.3654], ["C", 0.6667, 0.6667, 0.3654], ["C", 0.8333, 0.0, 0.3654], ["C", 0.6667, 0.1667, 0.3654], ["C", 0.8333, 0.5, 0.3654], ["C", 0.0, 0.8333, 0.3654], ["C", 0.0, 0.3333, 0.3654], ["H", 0.1667, 0.6667, 0.342], ["H", 0.3333, 0.0, 0.342], ["H", 0.1667, 0.1667, 0.342], ["H", 0.3333, 0.5, 0.342], ["H", 0.5, 0.8333, 0.342], ["H", 0.5, 0.3333, 0.342], ["H", 0.6667, 0.6667, 0.342], ["H", 0.8333, 0.0, 0.342], ["H", 0.6667, 0.1667, 0.342], ["H", 0.8333, 0.5, 0.342], ["H", 0.0, 0.8333, 0.342], ["H", 0.0, 0.3333, 0.342], ["Si", 0.0002, 0.5003, 0.9997], ["Si", 0.1689, 0.8348, 0.0013], ["Si", 0.0001, 0.0004, 0.0001], ["Si", 0.1644, 0.3303, 0.9989], ["Si", 0.3311, 0.6636, 0.0021], ["Si", 0.3355, 0.1657, 0.9991], ["Si", 0.4995, 0.5002, 0.9986], ["Si", 0.6613, 0.8312, 0.9977], ["Si", 0.5035, 0.0028, 0.9994], ["Si", 0.6686, 0.3361, 0.9997], ["Si", 0.8367, 0.6685, 0.9994], ["Si", 0.8303, 0.1668, 0.9999], ["C", 0.1654, 0.6658, 0.0144], ["C", 0.3355, 0.0001, 0.0138], ["C", 0.1673, 0.1659, 0.0134], ["C", 0.3321, 0.4968, 0.0136], ["C", 0.4987, 0.8329, 0.0137], ["C", 0.5015, 0.3349, 0.013], ["C", 0.6678, 0.6675, 0.0124], ["C", 0.8306, 0.9988, 0.0126], ["C", 0.6676, 0.1696, 0.0139], ["C", 0.8344, 0.5015, 0.0135], ["C", 0.0011, 0.835, 0.0138], ["C", 0.9987, 0.3329, 0.0133], ["Si", 0.1663, 0.6664, 0.0554], ["Si", 0.3339, 0.0002, 0.055], ["Si", 0.1669, 0.1666, 0.0547], ["Si", 0.3331, 0.4988, 0.0549], ["Si", 0.5002, 0.8335, 0.0549], ["Si", 0.5003, 0.3339, 0.0545], ["Si", 0.6668, 0.6669, 0.0543], ["Si", 0.8325, 0.9996, 0.0545], ["Si", 0.6669, 0.1674, 0.0551], ["Si", 0.8333, 0.5001, 0.0549], ["Si", 0.0, 0.8338, 0.0551], ["Si", 0.9997, 0.3332, 0.0547], ["C", 0.1667, 0.5, 0.0687], ["C", 0.3333, 0.8333, 0.0687], ["C", 0.1667, 1.0, 0.0687], ["C", 0.3333, 0.3333, 0.0687], ["C", 0.5, 0.6667, 0.0687], ["C", 0.5, 0.1667, 0.0687], ["C", 0.6667, 0.5, 0.0687], ["C", 0.8333, 0.8333, 0.0687], ["C", 0.6667, 1.0, 0.0687], ["C", 0.8333, 0.3333, 0.0687], ["C", 0.0, 0.6667, 0.0687], ["C", 0.0, 0.1667, 0.0687], ["Si", 0.1667, 0.5, 0.1102], ["Si", 0.3333, 0.8333, 0.1102], ["Si", 0.1667, 1.0, 0.1102], ["Si", 0.3333, 0.3333, 0.1102], ["Si", 0.5, 0.6667, 0.1102], ["Si", 0.5, 0.1667, 0.1102], ["Si", 0.6667, 0.5, 0.1102], ["Si", 0.8333, 0.8333, 0.1102], ["Si", 0.6667, 1.0, 0.1102], ["Si", 0.8333, 0.3333, 0.1102], ["Si", 0.0, 0.6667, 0.1102], ["Si", 0.0, 0.1667, 0.1102], ["C", 0.1667, 0.6667, 0.124], ["C", 0.3333, 0.0, 0.124], ["C", 0.1667, 0.1667, 0.124], ["C", 0.3333, 0.5, 0.124], ["C", 0.5, 0.8333, 0.124], ["C", 0.5, 0.3333, 0.124], ["C", 0.6667, 0.6667, 0.124], ["C", 0.8333, 0.0, 0.124], ["C", 0.6667, 0.1667, 0.124], ["C", 0.8333, 0.5, 0.124], ["C", 0.0, 0.8333, 0.124], ["C", 0.0, 0.3333, 0.124], ["Si", 0.1667, 0.6667, 0.1653], ["Si", 0.3333, 0.0, 0.1653], ["Si", 0.1667, 0.1667, 0.1653], ["Si", 0.3333, 0.5, 0.1653], ["Si", 0.5, 0.8333, 0.1653], ["Si", 0.5, 0.3333, 0.1653], ["Si", 0.6667, 0.6667, 0.1653], ["Si", 0.8333, 0.0, 0.1653], ["Si", 0.6667, 0.1667, 0.1653], ["Si", 0.8333, 0.5, 0.1653], ["Si", 0.0, 0.8333, 0.1653], ["Si", 0.0, 0.3333, 0.1653], ["C", 1.0, 0.5, 0.1789], ["C", 0.1667, 0.8333, 0.1789], ["C", 0.0, 0.0, 0.1789], ["C", 0.1667, 0.3333, 0.1789], ["C", 0.3333, 0.6667, 0.1789], ["C", 0.3333, 0.1667, 0.1789], ["C", 0.5, 0.5, 0.1789], ["C", 0.6667, 0.8333, 0.1789], ["C", 0.5, 1.0, 0.1789], ["C", 0.6667, 0.3333, 0.1789], ["C", 0.8333, 0.6667, 0.1789], ["C", 0.8333, 0.1667, 0.1789], ["Si", 1.0, 0.5, 0.2203], ["Si", 0.1667, 0.8333, 0.2203], ["Si", 0.0, 0.0, 0.2203], ["Si", 0.1667, 0.3333, 0.2203], ["Si", 0.3333, 0.6667, 0.2203], ["Si", 0.3333, 0.1667, 0.2203], ["Si", 0.5, 0.5, 0.2203], ["Si", 0.6667, 0.8333, 0.2203], ["Si", 0.5, 1.0, 0.2203], ["Si", 0.6667, 0.3333, 0.2203], ["Si", 0.8333, 0.6667, 0.2203], ["Si", 0.8333, 0.1667, 0.2203], ["C", 0.1667, 0.6667, 0.2341], ["C", 0.3333, 0.0, 0.2341], ["C", 0.1667, 0.1667, 0.2341], ["C", 0.3333, 0.5, 0.2341], ["C", 0.5, 0.8333, 0.2341], ["C", 0.5, 0.3333, 0.2341], ["C", 0.6667, 0.6667, 0.2341], ["C", 0.8333, 0.0, 0.2341], ["C", 0.6667, 0.1667, 0.2341], ["C", 0.8333, 0.5, 0.2341], ["C", 0.0, 0.8333, 0.2341], ["C", 0.0, 0.3333, 0.2341], ["H", 0.1667, 0.6667, 0.2575], ["H", 0.3333, 0.0, 0.2575], ["H", 0.1667, 0.1667, 0.2575], ["H", 0.3333, 0.5, 0.2575], ["H", 0.5, 0.8333, 0.2575], ["H", 0.5, 0.3333, 0.2575], ["H", 0.6667, 0.6667, 0.2575], ["H", 0.8333, 0.0, 0.2575], ["H", 0.6667, 0.1667, 0.2575], ["H", 0.8333, 0.5, 0.2575], ["H", 0.0, 0.8333, 0.2575], ["H", 0.0, 0.3333, 0.2575], ["O", 0.1545, 0.8132, 0.634], ["La", 0.0629, 0.8984, 0.6696], ["O", 0.9751, 0.146, 0.9073], ["O", 0.3457, 0.3544, 0.6779], ["O", 0.8266, 0.1656, 0.9631], ["O", 0.8607, 0.1948, 0.8552], ["Ga", 0.4795, 0.8681, 0.6629], ["O", 0.8583, 0.6726, 0.9634], ["O", 0.5344, 0.6364, 0.9098], ["O", 0.9961, 0.9977, 0.9636], ["Ga", 0.6237, 0.7129, 0.8208], ["O", 0.9819, 0.6981, 0.8228], ["Ga", 0.8092, 0.5247, 0.8192], ["O", 0.061, 0.1903, 0.7664], ["O", 0.3117, 0.094, 0.8227], ["Ga", 0.2042, 0.3391, 0.7907], ["Ga", 0.1682, 0.6731, 0.6603], ["O", 0.6741, 0.8387, 0.6369], ["Ga", 0.8422, 0.5042, 0.9374], ["Ga", 0.5099, 0.7731, 0.728], ["Ga", 0.6588, 0.1738, 0.9412], ["O", 0.9902, 0.4609, 0.7382], ["O", 0.7153, 0.5384, 0.913], ["O", 0.335, 0.6911, 0.6362], ["O", 0.1689, 0.98, 0.9174], ["O", 0.9926, 0.5042, 0.6336], ["O", 0.1528, 0.351, 0.6348], ["O", 0.7088, 0.9172, 0.8109], ["O", 0.1573, 0.5122, 0.6797], ["Ga", 0.171, 0.2437, 0.6981], ["O", 0.4046, 0.2988, 0.9084], ["O", 0.007, 0.514, 0.9635], ["O", 0.3472, 0.178, 0.6363], ["O", 0.3625, 0.3241, 0.7784], ["La", 0.0817, 0.6814, 0.8699], ["O", 0.6014, 0.676, 0.7391], ["Ga", 0.5225, 0.4602, 0.9264], ["Ga", 0.1779, 0.6808, 0.9442], ["Ga", 0.58, 0.0361, 0.7818], ["O", 0.6661, 0.5037, 0.6782], ["O", 0.3455, 0.1656, 0.9645], ["O", 0.2104, 0.998, 0.7621], ["Ga", 0.9902, 0.1663, 0.946], ["O", 0.1826, 0.4959, 0.7818], ["Ga", 0.1755, 0.5055, 0.7407], ["O", 0.6641, 0.0186, 0.6829], ["O", 0.3753, 0.8726, 0.7942], ["O", 0.3172, 0.653, 0.9659], ["Ga", 0.6969, 0.0256, 0.8447], ["Ga", 0.4917, 0.3182, 0.6621], ["O", 0.5588, 0.9535, 0.7423], ["Ga", 0.4787, 0.7138, 0.9401], ["Ga", 0.8342, 0.3235, 0.7613], ["Ga", 0.3485, 0.1475, 0.7846], ["O", 0.0611, 0.9228, 0.8605], ["O", 0.5079, 0.1577, 0.7672], ["Ga", 0.0102, 0.8381, 0.9416], ["O", 0.8326, 0.6717, 0.6346], ["Ga", 0.0472, 0.0224, 0.8952], ["O", 0.8092, 0.8289, 0.6851], ["O", 0.5085, 0.0004, 0.6346], ["Ga", 0.0039, 0.3414, 0.6585], ["Ga", 0.8498, 0.3391, 0.8771], ["O", 0.8181, 0.4658, 0.856], ["Ga", 0.7228, 0.7054, 0.8963], ["Ga", 0.3532, 0.1301, 0.9259], ["Ga", 0.3863, 0.9713, 0.8298], ["Ga", 0.8854, 0.5102, 0.7124], ["Ga", 0.0806, 0.0451, 0.7486], ["O", 0.6843, 0.3433, 0.9632], ["O", 0.8475, 0.3616, 0.6786], ["O", 0.3244, 0.6976, 0.7444], ["La", 0.6094, 0.4599, 0.759], ["O", 0.8923, 0.847, 0.9108], ["O", 0.3197, 0.8709, 0.8627], ["O", 0.6953, 0.6028, 0.8031], ["O", 0.724, 0.3195, 0.7283], ["La", 0.3685, 0.9923, 0.7254], ["O", 0.6415, 0.8243, 0.9622], ["Ga", 0.4528, 0.9171, 0.8937], ["O", 0.9892, 0.9856, 0.8099], ["O", 0.1553, 0.0718, 0.7101], ["O", 0.2522, 0.4128, 0.7213], ["O", 0.5023, 0.0913, 0.9121], ["O", 0.8824, 0.9277, 0.7501], ["O", 0.7873, 0.1466, 0.7765], ["O", 0.8464, 0.1737, 0.6351], ["O", 0.5147, 0.5267, 0.6355], ["O", 0.3076, 0.837, 0.6835], ["O", 0.4872, 0.7125, 0.687], ["O", 0.4386, 0.6292, 0.81], ["Ga", 0.789, 0.7697, 0.7254], ["O", 0.9878, 0.1841, 0.683], ["Ga", 0.0664, 0.2808, 0.8672], ["O", 0.5242, 0.0181, 0.9644], ["Ga", 0.8776, 0.0363, 0.7856], ["O", 0.1643, 0.8283, 0.9651], ["O", 0.1705, 0.1882, 0.8729], ["O", 0.604, 0.9162, 0.8758], ["O", 0.0603, 0.4463, 0.8751], ["O", 0.3454, 0.7563, 0.9176], ["Ga", 0.8238, 0.019, 0.6618], ["Ga", 0.3391, 0.6873, 0.7878], ["Ga", 0.8229, 0.5032, 0.6549], ["O", 0.1474, 0.3162, 0.9636], ["O", 0.4995, 0.1818, 0.689], ["O", 0.7776, 0.4172, 0.7863], ["O", 0.0237, 0.6637, 0.9195], ["O", 0.987, 0.6452, 0.6811], ["O", 0.5836, 0.0831, 0.823], ["Ga", 0.1518, 0.1041, 0.8369], ["O", 0.8339, 0.6282, 0.7329], ["O", 0.7989, 0.324, 0.9158], ["Ga", 0.3357, 0.521, 0.6825], ["O", 0.4938, 0.5116, 0.9632], ["Ga", 0.673, 0.6697, 0.6587], ["Ga", 0.6801, 0.1999, 0.693], ["Ga", 0.918, 0.8222, 0.8336], ["O", 0.1362, 0.2712, 0.8263], ["O", 0.7399, 0.7413, 0.8546], ["O", 0.6633, 0.3488, 0.6343], ["O", 0.9761, 0.9971, 0.6359]]}, "structure_after_r2scan": {"lattice_angstrom": [[9.228, 5.328, 0.0], [-9.228, 5.328, 0.0], [0.0, 0.0, 45.712]], "sites_fractional": [["Si", 0.9989, 0.5012, 0.5978], ["Si", 0.1674, 0.8316, 0.5993], ["Si", 0.9962, 0.0033, 0.5998], ["Si", 0.1661, 0.3374, 0.5988], ["Si", 0.3327, 0.6685, 0.5988], ["Si", 0.3352, 0.1697, 0.6013], ["Si", 0.5003, 0.5072, 0.599], ["Si", 0.6678, 0.8374, 0.5999], ["Si", 0.4993, 0.9993, 0.6002], ["Si", 0.6634, 0.335, 0.5991], ["Si", 0.8334, 0.6698, 0.5991], ["Si", 0.8338, 0.1708, 0.5987], ["C", 0.1664, 0.6667, 0.5851], ["C", 0.3329, 0.0013, 0.5866], ["C", 0.1662, 0.1684, 0.5871], ["C", 0.3332, 0.5025, 0.5853], ["C", 0.5003, 0.8336, 0.5859], ["C", 0.4986, 0.3376, 0.5862], ["C", 0.6683, 0.6713, 0.5859], ["C", 0.8314, 0.0026, 0.5856], ["C", 0.6654, 0.1685, 0.5863], ["C", 0.8323, 0.5022, 0.5857], ["C", 0.001, 0.8369, 0.5866], ["C", 0.9993, 0.3354, 0.5849], ["Si", 0.1669, 0.6666, 0.544], ["Si", 0.3332, 0.0003, 0.545], ["Si", 0.1667, 0.1666, 0.545], ["Si", 0.3334, 0.5003, 0.5442], ["Si", 0.5002, 0.8332, 0.5445], ["Si", 0.4993, 0.3338, 0.5447], ["Si", 0.6669, 0.6676, 0.5444], ["Si", 0.8327, 0.0002, 0.5443], ["Si", 0.6662, 0.1668, 0.5447], ["Si", 0.8329, 0.5002, 0.5443], ["Si", 0.0004, 0.8342, 0.5447], ["Si", 0.9998, 0.3335, 0.544], ["C", 0.1667, 0.5, 0.5308], ["C", 0.3333, 0.8333, 0.5308], ["C", 0.1667, 1.0, 0.5308], ["C", 0.3333, 0.3333, 0.5308], ["C", 0.5, 0.6667, 0.5308], ["C", 0.5, 0.1667, 0.5308], ["C", 0.6667, 0.5, 0.5308], ["C", 0.8333, 0.8333, 0.5308], ["C", 0.6667, 1.0, 0.5308], ["C", 0.8333, 0.3333, 0.5308], ["C", 0.0, 0.6667, 0.5308], ["C", 0.0, 0.1667, 0.5308], ["Si", 0.1667, 0.5, 0.4893], ["Si", 0.3333, 0.8333, 0.4893], ["Si", 0.1667, 1.0, 0.4893], ["Si", 0.3333, 0.3333, 0.4893], ["Si", 0.5, 0.6667, 0.4893], ["Si", 0.5, 0.1667, 0.4893], ["Si", 0.6667, 0.5, 0.4893], ["Si", 0.8333, 0.8333, 0.4893], ["Si", 0.6667, 1.0, 0.4893], ["Si", 0.8333, 0.3333, 0.4893], ["Si", 0.0, 0.6667, 0.4893], ["Si", 0.0, 0.1667, 0.4893], ["C", 0.1667, 0.6667, 0.4755], ["C", 0.3333, 0.0, 0.4755], ["C", 0.1667, 0.1667, 0.4755], ["C", 0.3333, 0.5, 0.4755], ["C", 0.5, 0.8333, 0.4755], ["C", 0.5, 0.3333, 0.4755], ["C", 0.6667, 0.6667, 0.4755], ["C", 0.8333, 0.0, 0.4755], ["C", 0.6667, 0.1667, 0.4755], ["C", 0.8333, 0.5, 0.4755], ["C", 0.0, 0.8333, 0.4755], ["C", 0.0, 0.3333, 0.4755], ["Si", 0.1667, 0.6667, 0.4342], ["Si", 0.3333, 0.0, 0.4342], ["Si", 0.1667, 0.1667, 0.4342], ["Si", 0.3333, 0.5, 0.4342], ["Si", 0.5, 0.8333, 0.4342], ["Si", 0.5, 0.3333, 0.4342], ["Si", 0.6667, 0.6667, 0.4342], ["Si", 0.8333, 0.0, 0.4342], ["Si", 0.6667, 0.1667, 0.4342], ["Si", 0.8333, 0.5, 0.4342], ["Si", 0.0, 0.8333, 0.4342], ["Si", 0.0, 0.3333, 0.4342], ["C", 1.0, 0.5, 0.4206], ["C", 0.1667, 0.8333, 0.4206], ["C", 0.0, 0.0, 0.4206], ["C", 0.1667, 0.3333, 0.4206], ["C", 0.3333, 0.6667, 0.4206], ["C", 0.3333, 0.1667, 0.4206], ["C", 0.5, 0.5, 0.4206], ["C", 0.6667, 0.8333, 0.4206], ["C", 0.5, 1.0, 0.4206], ["C", 0.6667, 0.3333, 0.4206], ["C", 0.8333, 0.6667, 0.4206], ["C", 0.8333, 0.1667, 0.4206], ["Si", 1.0, 0.5, 0.3792], ["Si", 0.1667, 0.8333, 0.3792], ["Si", 0.0, 0.0, 0.3792], ["Si", 0.1667, 0.3333, 0.3792], ["Si", 0.3333, 0.6667, 0.3792], ["Si", 0.3333, 0.1667, 0.3792], ["Si", 0.5, 0.5, 0.3792], ["Si", 0.6667, 0.8333, 0.3792], ["Si", 0.5, 1.0, 0.3792], ["Si", 0.6667, 0.3333, 0.3792], ["Si", 0.8333, 0.6667, 0.3792], ["Si", 0.8333, 0.1667, 0.3792], ["C", 0.1667, 0.6667, 0.3654], ["C", 0.3333, 0.0, 0.3654], ["C", 0.1667, 0.1667, 0.3654], ["C", 0.3333, 0.5, 0.3654], ["C", 0.5, 0.8333, 0.3654], ["C", 0.5, 0.3333, 0.3654], ["C", 0.6667, 0.6667, 0.3654], ["C", 0.8333, 0.0, 0.3654], ["C", 0.6667, 0.1667, 0.3654], ["C", 0.8333, 0.5, 0.3654], ["C", 0.0, 0.8333, 0.3654], ["C", 0.0, 0.3333, 0.3654], ["H", 0.1667, 0.6667, 0.342], ["H", 0.3333, 0.0, 0.342], ["H", 0.1667, 0.1667, 0.342], ["H", 0.3333, 0.5, 0.342], ["H", 0.5, 0.8333, 0.342], ["H", 0.5, 0.3333, 0.342], ["H", 0.6667, 0.6667, 0.342], ["H", 0.8333, 0.0, 0.342], ["H", 0.6667, 0.1667, 0.342], ["H", 0.8333, 0.5, 0.342], ["H", 0.0, 0.8333, 0.342], ["H", 0.0, 0.3333, 0.342], ["Si", 0.9999, 0.4978, 0.0002], ["Si", 0.1688, 0.8319, 0.0017], ["Si", 0.0, 0.998, 0.0006], ["Si", 0.164, 0.3282, 0.9992], ["Si", 0.3308, 0.6618, 0.0026], ["Si", 0.3348, 0.1634, 0.9993], ["Si", 0.4987, 0.4982, 0.999], ["Si", 0.6611, 0.8291, 0.9982], ["Si", 0.5029, 0.0006, 0.9999], ["Si", 0.6684, 0.3334, 1.0], ["Si", 0.8362, 0.6657, 0.9998], ["Si", 0.8308, 0.1642, 0.0001], ["C", 0.1652, 0.6637, 0.0147], ["C", 0.3349, 0.9981, 0.014], ["C", 0.1673, 0.1642, 0.0136], ["C", 0.3318, 0.4951, 0.0138], ["C", 0.4984, 0.8311, 0.0139], ["C", 0.5011, 0.3329, 0.0129], ["C", 0.6675, 0.6654, 0.0125], ["C", 0.8307, 0.9967, 0.0128], ["C", 0.6678, 0.1674, 0.0141], ["C", 0.8338, 0.499, 0.0137], ["C", 0.0009, 0.8326, 0.0139], ["C", 0.9986, 0.3309, 0.0135], ["Si", 0.1662, 0.666, 0.0556], ["Si", 0.3337, 0.9997, 0.055], ["Si", 0.167, 0.1663, 0.0547], ["Si", 0.333, 0.4983, 0.055], ["Si", 0.5, 0.8332, 0.055], ["Si", 0.5003, 0.3336, 0.0545], ["Si", 0.6668, 0.6665, 0.0543], ["Si", 0.8324, 0.9991, 0.0546], ["Si", 0.667, 0.1671, 0.0551], ["Si", 0.8331, 0.4995, 0.055], ["Si", 0.0, 0.8335, 0.0552], ["Si", 0.9996, 0.3328, 0.0548], ["C", 0.1667, 0.5, 0.0687], ["C", 0.3333, 0.8333, 0.0687], ["C", 0.1667, 1.0, 0.0687], ["C", 0.3333, 0.3333, 0.0687], ["C", 0.5, 0.6667, 0.0687], ["C", 0.5, 0.1667, 0.0687], ["C", 0.6667, 0.5, 0.0687], ["C", 0.8333, 0.8333, 0.0687], ["C", 0.6667, 1.0, 0.0687], ["C", 0.8333, 0.3333, 0.0687], ["C", 0.0, 0.6667, 0.0687], ["C", 0.0, 0.1667, 0.0687], ["Si", 0.1667, 0.5, 0.1102], ["Si", 0.3333, 0.8333, 0.1102], ["Si", 0.1667, 1.0, 0.1102], ["Si", 0.3333, 0.3333, 0.1102], ["Si", 0.5, 0.6667, 0.1102], ["Si", 0.5, 0.1667, 0.1102], ["Si", 0.6667, 0.5, 0.1102], ["Si", 0.8333, 0.8333, 0.1102], ["Si", 0.6667, 1.0, 0.1102], ["Si", 0.8333, 0.3333, 0.1102], ["Si", 0.0, 0.6667, 0.1102], ["Si", 0.0, 0.1667, 0.1102], ["C", 0.1667, 0.6667, 0.124], ["C", 0.3333, 0.0, 0.124], ["C", 0.1667, 0.1667, 0.124], ["C", 0.3333, 0.5, 0.124], ["C", 0.5, 0.8333, 0.124], ["C", 0.5, 0.3333, 0.124], ["C", 0.6667, 0.6667, 0.124], ["C", 0.8333, 0.0, 0.124], ["C", 0.6667, 0.1667, 0.124], ["C", 0.8333, 0.5, 0.124], ["C", 0.0, 0.8333, 0.124], ["C", 0.0, 0.3333, 0.124], ["Si", 0.1667, 0.6667, 0.1653], ["Si", 0.3333, 0.0, 0.1653], ["Si", 0.1667, 0.1667, 0.1653], ["Si", 0.3333, 0.5, 0.1653], ["Si", 0.5, 0.8333, 0.1653], ["Si", 0.5, 0.3333, 0.1653], ["Si", 0.6667, 0.6667, 0.1653], ["Si", 0.8333, 0.0, 0.1653], ["Si", 0.6667, 0.1667, 0.1653], ["Si", 0.8333, 0.5, 0.1653], ["Si", 0.0, 0.8333, 0.1653], ["Si", 0.0, 0.3333, 0.1653], ["C", 1.0, 0.5, 0.1789], ["C", 0.1667, 0.8333, 0.1789], ["C", 0.0, 0.0, 0.1789], ["C", 0.1667, 0.3333, 0.1789], ["C", 0.3333, 0.6667, 0.1789], ["C", 0.3333, 0.1667, 0.1789], ["C", 0.5, 0.5, 0.1789], ["C", 0.6667, 0.8333, 0.1789], ["C", 0.5, 1.0, 0.1789], ["C", 0.6667, 0.3333, 0.1789], ["C", 0.8333, 0.6667, 0.1789], ["C", 0.8333, 0.1667, 0.1789], ["Si", 1.0, 0.5, 0.2203], ["Si", 0.1667, 0.8333, 0.2203], ["Si", 0.0, 0.0, 0.2203], ["Si", 0.1667, 0.3333, 0.2203], ["Si", 0.3333, 0.6667, 0.2203], ["Si", 0.3333, 0.1667, 0.2203], ["Si", 0.5, 0.5, 0.2203], ["Si", 0.6667, 0.8333, 0.2203], ["Si", 0.5, 1.0, 0.2203], ["Si", 0.6667, 0.3333, 0.2203], ["Si", 0.8333, 0.6667, 0.2203], ["Si", 0.8333, 0.1667, 0.2203], ["C", 0.1667, 0.6667, 0.2341], ["C", 0.3333, 0.0, 0.2341], ["C", 0.1667, 0.1667, 0.2341], ["C", 0.3333, 0.5, 0.2341], ["C", 0.5, 0.8333, 0.2341], ["C", 0.5, 0.3333, 0.2341], ["C", 0.6667, 0.6667, 0.2341], ["C", 0.8333, 0.0, 0.2341], ["C", 0.6667, 0.1667, 0.2341], ["C", 0.8333, 0.5, 0.2341], ["C", 0.0, 0.8333, 0.2341], ["C", 0.0, 0.3333, 0.2341], ["H", 0.1667, 0.6667, 0.2575], ["H", 0.3333, 0.0, 0.2575], ["H", 0.1667, 0.1667, 0.2575], ["H", 0.3333, 0.5, 0.2575], ["H", 0.5, 0.8333, 0.2575], ["H", 0.5, 0.3333, 0.2575], ["H", 0.6667, 0.6667, 0.2575], ["H", 0.8333, 0.0, 0.2575], ["H", 0.6667, 0.1667, 0.2575], ["H", 0.8333, 0.5, 0.2575], ["H", 0.0, 0.8333, 0.2575], ["H", 0.0, 0.3333, 0.2575], ["O", 0.1592, 0.8076, 0.635], ["La", 0.0551, 0.8906, 0.6689], ["O", 0.9822, 0.1386, 0.9075], ["O", 0.3492, 0.3588, 0.6777], ["O", 0.8272, 0.1597, 0.9633], ["O", 0.8611, 0.1745, 0.8557], ["Ga", 0.4949, 0.8659, 0.6633], ["O", 0.8588, 0.6676, 0.9639], ["O", 0.5349, 0.6264, 0.9104], ["O", 0.9957, 0.9933, 0.9641], ["Ga", 0.6254, 0.6922, 0.8215], ["O", 0.9846, 0.6765, 0.824], ["Ga", 0.8133, 0.5028, 0.8197], ["O", 0.0551, 0.1665, 0.7709], ["O", 0.3045, 0.0646, 0.8221], ["Ga", 0.2053, 0.3222, 0.7921], ["Ga", 0.1707, 0.6673, 0.6626], ["O", 0.6764, 0.8434, 0.6371], ["Ga", 0.8444, 0.4957, 0.9379], ["Ga", 0.5038, 0.7459, 0.7246], ["Ga", 0.6594, 0.1663, 0.9417], ["O", 0.9924, 0.4426, 0.7388], ["O", 0.7159, 0.5288, 0.9141], ["O", 0.3295, 0.6683, 0.6356], ["O", 0.1693, 0.9703, 0.919], ["O", 0.9927, 0.4994, 0.6344], ["O", 0.1661, 0.3595, 0.6343], ["O", 0.7073, 0.8957, 0.8114], ["O", 0.1673, 0.501, 0.6794], ["Ga", 0.1762, 0.2438, 0.6967], ["O", 0.4083, 0.2898, 0.909], ["O", 0.0063, 0.5093, 0.964], ["O", 0.3459, 0.1765, 0.6367], ["O", 0.3677, 0.3089, 0.7815], ["La", 0.0883, 0.6586, 0.8706], ["O", 0.6024, 0.6602, 0.7386], ["Ga", 0.5232, 0.4513, 0.9272], ["Ga", 0.178, 0.6747, 0.9444], ["Ga", 0.5775, 0.0131, 0.7806], ["O", 0.657, 0.4984, 0.6775], ["O", 0.3445, 0.1618, 0.9647], ["O", 0.2087, 0.9919, 0.7597], ["Ga", 0.9912, 0.1605, 0.9464], ["O", 0.182, 0.4771, 0.7824], ["Ga", 0.1759, 0.4752, 0.7403], ["O", 0.6727, 0.0202, 0.6824], ["O", 0.3753, 0.8489, 0.7931], ["O", 0.3163, 0.6489, 0.9665], ["Ga", 0.6966, 0.0079, 0.8445], ["Ga", 0.4883, 0.3072, 0.6638], ["O", 0.5498, 0.9267, 0.7405], ["Ga", 0.4781, 0.7002, 0.9414], ["Ga", 0.8344, 0.3017, 0.7616], ["Ga", 0.3452, 0.1279, 0.7846], ["O", 0.0607, 0.9, 0.8623], ["O", 0.5035, 0.1345, 0.7671], ["Ga", 0.0089, 0.8326, 0.943], ["O", 0.8291, 0.6682, 0.6356], ["Ga", 0.0482, 0.0064, 0.8959], ["O", 0.8114, 0.8203, 0.6866], ["O", 0.5026, 0.9895, 0.6351], ["Ga", 0.0018, 0.3419, 0.6588], ["Ga", 0.8503, 0.3183, 0.8779], ["O", 0.8176, 0.4429, 0.8565], ["Ga", 0.7233, 0.6946, 0.8972], ["Ga", 0.3544, 0.1201, 0.9266], ["Ga", 0.3851, 0.9474, 0.8288], ["Ga", 0.8919, 0.4985, 0.7139], ["Ga", 0.0827, 0.0465, 0.7464], ["O", 0.6848, 0.3382, 0.9633], ["O", 0.8455, 0.3608, 0.6793], ["O", 0.3246, 0.666, 0.7429], ["La", 0.6082, 0.444, 0.7607], ["O", 0.8893, 0.8394, 0.9123], ["O", 0.322, 0.8525, 0.8624], ["O", 0.6974, 0.5814, 0.8042], ["O", 0.7242, 0.3034, 0.7292], ["La", 0.3668, 0.976, 0.7258], ["O", 0.6404, 0.8205, 0.9627], ["Ga", 0.4537, 0.9052, 0.894], ["O", 0.9843, 0.9619, 0.8123], ["O", 0.1491, 0.0614, 0.7074], ["O", 0.2246, 0.3457, 0.73], ["O", 0.5015, 0.0794, 0.9122], ["O", 0.8869, 0.9128, 0.7506], ["O", 0.7824, 0.1211, 0.7754], ["O", 0.8517, 0.1785, 0.6347], ["O", 0.5002, 0.5346, 0.6351], ["O", 0.3211, 0.8236, 0.684], ["O", 0.5005, 0.7007, 0.6826], ["O", 0.4427, 0.6114, 0.8093], ["Ga", 0.7918, 0.7559, 0.7265], ["O", 0.9905, 0.1843, 0.6815], ["Ga", 0.0686, 0.2603, 0.8686], ["O", 0.523, 0.0151, 0.9649], ["Ga", 0.8764, 0.0121, 0.7868], ["O", 0.1624, 0.8206, 0.9655], ["O", 0.1752, 0.1683, 0.8737], ["O", 0.606, 0.9048, 0.8764], ["O", 0.0606, 0.4246, 0.8767], ["O", 0.3448, 0.7451, 0.9177], ["Ga", 0.8303, 0.024, 0.6605], ["Ga", 0.3417, 0.6646, 0.7862], ["Ga", 0.8187, 0.5027, 0.6559], ["O", 0.1461, 0.3127, 0.9638], ["O", 0.4994, 0.1751, 0.69], ["O", 0.7784, 0.3963, 0.7866], ["O", 0.0241, 0.6528, 0.9191], ["O", 0.9937, 0.6412, 0.6826], ["O", 0.5817, 0.0607, 0.8221], ["Ga", 0.1503, 0.0817, 0.8376], ["O", 0.8337, 0.6113, 0.7335], ["O", 0.8006, 0.3126, 0.9164], ["Ga", 0.3301, 0.5056, 0.6587], ["O", 0.491, 0.5091, 0.9633], ["Ga", 0.6578, 0.6693, 0.6629], ["Ga", 0.6809, 0.1945, 0.6939], ["Ga", 0.9198, 0.7989, 0.8352], ["O", 0.1397, 0.2539, 0.8279], ["O", 0.7399, 0.7223, 0.8554], ["O", 0.6616, 0.346, 0.635], ["O", 0.9761, 0.9981, 0.6358]]}, "definitions": "The barrier for holes is the channel's valence edge less the insulator's, and that for electrons is the insulator's conduction edge less the channel's. By our own rule, the glass's valence edge passes over one filled level for every 20 anions, which in oxides usually puts it 0.2 to 0.7 eV under the highest, and with nitrogen can put it further. Its conduction edge passes over up to as many empty levels that are spread over fewer than ten atoms.", "run_times": ["r²SCAN and HSE06 on the channel's crystal (8 atoms): 8 s on 16 vCPUs (Intel Xeon).", "melt, quench and vibrations of the glass with PET-MAD, 6 runs (120 atoms): 1,755 to 3,401 s each on 4 vCPUs (AMD EPYC, Intel Xeon).", "r²SCAN relaxation of the glass in the DFT code, 6 runs (120 atoms): 153 to 1,069 s each on 16 vCPUs (AMD EPYC, Intel Xeon).", "levels of the glass in the DFT code, once with HSE06 and twice with dielectric-dependent PBE0, 6 runs (120 atoms): 466 to 1,657 s each on 16 vCPUs (AMD EPYC, Intel Xeon).", "melt and quench of the insulator on the channel with PET-MAD, 10 runs (290 atoms): 1,065 to 2,016 s each on 16 vCPUs (AMD EPYC).", "r²SCAN relaxation of the stack in the DFT code, 10 runs (386 atoms): 234 to 537 s each on 16 vCPUs (Intel Xeon)."]}